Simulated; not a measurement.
{"formula": "MgIn2S4", "space_group": "Imma", "property": "the gap and the moments in a hybrid functional", "method": {"name": "a hybrid functional, starting from the crystal as relaxed in r²SCAN", "program": "dft", "settings": {"hybrid": "PBE0"}, "run_in": "PBE0", "as_run": ["The DFT code calculated the crystal as relaxed in r²SCAN, with no atom moved, in PBE0, which has 25% exact exchange at every range, with the rest of exchange and correlation from PBE."], "in_general": "Bands and any moments are made self-consistent in the hybrid from the ground state's magnetic order, with atoms held and without spin–orbit coupling. The less a crystal screens, the more exact exchange it needs. In our tests against 125 nonmagnetic solids' measured gaps, HSE06 was mostly nearer where PBE0 gave under 5 eV, which averaged 0.5 too wide. PBE0 was nearer above. Beyond 6.5 eV both fell short. The DFT code gives the levels and the moments, and our own scripts find the band edges among them.", "caveats": ["The real crystal is a cubic spinel that is mostly inverse, with Mg and In mixed on the octahedral sites. This is an ordered model of the wholly inverse one, in Imma, whose a and b axes lie at 45° to the cube's."]}, "notes": ["The DFT code calculated the crystal as relaxed in r²SCAN, with no atom moved, in PBE0, which has 25% exact exchange at every range, with the rest of exchange and correlation from PBE."], "structure": {"cell": {"a": 7.662, "b": 7.579, "c": 10.729}, "sites": [["Mg", "4a", 0, 0, 0], ["In", "4c", 0.25, 0.25, 0.25], ["In", "4e", 0, 0.25, 0.6152], ["S", "8h", 0, 0.0121, 0.2417], ["S", "8i", 0.2283, 0.25, 0.0083]], "relaxed_in": "r²SCAN", "starting_structure": "a guess, made by putting its elements into the structure of NiFe2O4 from the Materials Project"}, "values": {"band_gap_by_PBE0_in_eV": 2.64}, "notes_on_the_results": {"notes": ["Band gap (PBE0): 2.64 eV, direct, at Γ. The valence bands are as high at a point near k = (0, 0.48, 0), to within 0.01 eV. r²SCAN's own gap is 1.52 eV, and direct. Here k is in the reciprocal axes of the conventional cell."]}, "run_times": {"this_calculation": ["PBE0 single point with band energies (14 atoms, 3×3×3 k-mesh, bands at 8 k-points): 25 s on 16 vCPUs (AMD EPYC)."]}}